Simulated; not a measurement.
{"formula": "Mg2HfTiRh4", "space_group": "P4/mmm", "property": "plasma frequency and Fermi velocity", "method": {"name": "r²SCAN", "program": "The DFT code and BoltzTraP2 26.3.1", "known_error": "In our tests on 28 metals, its plasma frequencies missed the measured ones by 13% in the median and were mostly too high, most of all in the magnets Fe and FeSn, at 1.7 and 2.6 times the measured."}, "notes": ["BoltzTraP2 interpolated the bands from 7200 irreducible k-points. The sums over the Fermi surface are at 300 K, without spin–orbit coupling. The plasma frequency is Drude's, unscreened. All electrons are taken to have one mean free path λ, which isn't calculated. Correlations that make electrons heavier are left out."], "structure": {"cell": {"a": 4.407, "c": 6.246}, "sites": [["Mg", "1a", 0, 0, 0], ["Mg", "1d", 0.5, 0.5, 0.5], ["Hf", "1b", 0, 0, 0.5], ["Ti", "1c", 0.5, 0.5, 0], ["Rh", "4i", 0, 0.5, 0.2424]], "relaxed_in": "r²SCAN", "starting_structure": "a calculated one from the Open Quantum Materials Database"}, "values": {"plasma_frequency_eV": 2.49, "rms_fermi_velocity_1e5_m_per_s": 4.54, "resistivity_times_mean_free_path_1e-16_ohm_m2": 38.5, "lowest_plasma_frequency_eV": 2.43, "highest_plasma_frequency_eV": 2.6, "resistivity_times_mean_free_path_along_best_axis_1e-16_ohm_m2": 35.7, "resistivity_times_mean_free_path_along_worst_axis_1e-16_ohm_m2": 40.1}, "ground_state": {"method": "r²SCAN", "program": "dft", "energy_above_hull_meV_per_atom": 11, "magnetic_order": "none"}, "notes_on_the_results": {"notes": ["The plasma frequency is 2.43 eV in the ab plane and 2.60 along c, with a root mean square of 2.49. On their own k-mesh, these sums have 0.17 states per eV and atom at the Fermi level.", "The resistivity times λ is 40.1 × 10⁻¹⁶ Ω m² in the ab plane and 35.7 along c, with a harmonic mean of 38.5."]}, "run_times": {"this_property": ["r²SCAN single point with band energies, 2 runs (8 atoms, 392 k-points): 15 s (bands at 75 k-points) and 17 s (bands at 168 k-points) on 4 vCPUs (AMD EPYC).", "r²SCAN single point with band energies, 14 runs (8 atoms, 392 k-points): from 8 s (bands at 320 k-points) to 23 s (bands at 1,440 k-points) on 16 vCPUs (AMD EPYC), summing to 3.5 min.", "BoltzTraP2, band interpolation and Boltzmann transport, 5 runs (8 atoms, 8 bands): from 5 s (75 irreducible k-points) to 48 s (2,640 irreducible k-points) on 4 vCPUs (Intel Xeon), summing to 73 s.", "BoltzTraP2, band interpolation and Boltzmann transport (8 atoms, 8 bands, 7,200 irreducible k-points): 3.6 min on 32 vCPUs (Intel Xeon).", "Together these used 3.0 vCPU-hours."]}}